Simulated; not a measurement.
{"formula": "AgScSnS4", "space_group": "Imma", "property": "surface energy and band edges", "of": {"face": "(1 1 0)", "terminations": ["Ag, with 2 S at 1.24 Å beneath it as cut", "2 S, with ScSn at 0.10 Å beneath it as cut"]}, "method": {"name": "r²SCAN on a slab", "program": "dft"}, "notes": ["The cut breaks 3.5 Ag–S (2.48 to 2.53 Å), 3.5 Sc–S (2.58 Å) and 3.5 Sn–S (2.60 Å) bonds per nm², for the two new faces together.", "The slab's two sides differ, so its energy and stress are their means, and any pair of numbers is in the order of the terminations.", "The slab is bare and stoichiometric. A learned potential (PET-OMat) chose its cut.", "The values leave out spin–orbit coupling.", "The remaining notes are on the crystal's structure and ground state.", "r²SCAN puts Cu's and Ag's filled d levels too high, so such a compound's gap is typically 0.6 to 1.1 eV too narrow, and can close."], "caution": "Some of these results are doubtful; see the notes after them.", "values": {"mean_surface_energy_J_per_m2": null, "ionisation_energy_eV": null, "electron_affinity_eV": null}, "structure": {"cell": {"a": 7.577, "b": 7.634, "c": 10.777}, "sites": [["Ag", "4e", 0, 0.25, 0.6343], ["Sc", "4c", 0.25, 0.25, 0.25], ["Sn", "4a", 0, 0, 0], ["S", "8h", 0, 0.0203, 0.2373], ["S", "8i", 0.2323, 0.25, 0.0065]], "relaxed_in": "r²SCAN", "starting_structure": "a calculated one from the Alexandria database", "slab": {"atoms": 42, "thickness_A": 16.1, "surface_cell": {"a": 7.61, "b": 7.61, "gamma": 90.1}}}, "ground_state": {"method": "r²SCAN", "program": "dft", "energy_above_hull_meV_per_atom": 0, "magnetic_order": "none"}, "notes_on_the_results": {"notes": ["As cut, the slab seems to have an electric field inside, from a polar cut or from charge that passes between its sides, and it wasn't relaxed. Another termination of this face needn't have one. Such a field tilts a slab's levels, and makes its energy depend on its thickness. So its figures are unreliable, and none is given as a value."], "on_the_method": {"known_error": "None applies, since it gives no value."}}, "run_times": {"this_property": ["The learned potential PET-OMat, first guess at the structure, which DFT may not use (14 atoms): 10 s on 4 vCPUs (AMD EPYC).", "The learned potential PET-OMat, screening and relaxations of candidate slabs, 4 runs (at most 128 atoms): from 80 s (1 face) to 8.5 min (12 faces) on 16 vCPUs (AMD EPYC), summing to 14 min.", "r²SCAN single point, 23 runs: from 17 s (28 atoms, 56 k-points) to 3.7 min (84 atoms, 40 k-points, cell with vacuum) on 16 vCPUs (AMD EPYC), summing to 27 min.", "r²SCAN single point, 5 runs: from 22 s (14 atoms, 112 k-points) to 58 s (28 atoms, 16 k-points, cell with vacuum) on 4 vCPUs (AMD EPYC), summing to 2.8 min.", "r²SCAN relaxation in a fixed cell, 7 runs (cell with vacuum): from 23 s (28 atoms, 9 k-points, 6 steps) to 3.0 min (84 atoms, 6 k-points, 11 steps) on 16 vCPUs (AMD EPYC), summing to 11 min.", "r²SCAN single point with band energies, 2 runs (cell with vacuum): 41 s (42 atoms, 16 k-points, bands at 16 k-points) and 2.9 min (84 atoms, 8 k-points, bands at 17 k-points) on 16 vCPUs (AMD EPYC).", "r²SCAN single point with band energies, 2 runs (14 atoms, bands at 1 k-point): 13 s (48 k-points) and 15 s (4×4×4 k-mesh) on 4 vCPUs (AMD EPYC).", "HSE06 single point with band energies (14 atoms, 48 k-points, bands at 1 k-point): 20 s on 16 vCPUs (AMD EPYC).", "HSE06 single point (14 atoms, 48 k-points): 69 s on 16 vCPUs (AMD EPYC).", "HSE06 single point, 3 runs (cell with vacuum): from 75 s (28 atoms, 9 k-points) to 6.2 min (56 atoms, 6 k-points) on 16 vCPUs (AMD EPYC), summing to 13 min.", "Together these used 19 vCPU-hours.", "These runs were for 6 cuts of its faces together."]}}